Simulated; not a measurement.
{"formula": "Ba5SrTe6", "space_group": "C2/m", "property": "Seebeck coefficient against doping and temperature", "of": {"carriers": "electrons"}, "method": {"name": "Boltzmann equation at a constant relaxation time, on HSE06's bands with spin–orbit coupling, as our own script fitted them to its levels and r²SCAN's", "program": "The DFT code and BoltzTraP2 26.3.1", "known_error": "In our only tests with gaps over 1 eV in r²SCAN, on three oxides and TiCoSb, whose gaps reach 2.2 eV, it fell short of all 14 measured coefficients, typically by a third. Our checks add no k-points between the lines that a note describes, so a value can occasionally be off by several times what they show, above all where many bands cross near an edge, as in a supercell."}, "notes": ["Each mass is that of one parabolic band with as many electrons and the same conductivity or Seebeck coefficient.", "The values without an axis are for grains of all orientations side by side. In so low a symmetry the axes are the conductivity's principal ones, which are found anew at each doping and temperature.", "While one sign of carrier conducts, the coefficient depends on how the relaxation time changes with energy, and not on its length. The second set of values has scattering in proportion to the density of states, which in doped crystals missed measurements by more, nearly always falling short, and sometimes had the wrong sign.", "The highest power factor is sought among the dopings of 10¹⁷ to 10²¹ per cm³ that give the coefficient the carriers' own sign, and leave the Fermi level within 0.5 eV of the gap.", "Doping only moves the Fermi level in the static crystal's bands, which is crude at 10²¹ per cm³. Phonon drag and polarons are left out, and whether the crystal can be so doped or so heated isn't calculated.", "The remaining notes are on the crystal's structure and ground state.", "The gap in r²SCAN+rVV10 is typically 20 to 30% too narrow, by our tests.", "With spin–orbit coupling a gap in r²SCAN+rVV10 is usually too narrow, so it needn't be nearer the real one than the gap without."], "values": {"net_doping_per_cm3": [1e+18, 1e+19, 1e+20, 1e+21], "seebeck_coefficient_microvolt_per_K": {"300 K": [-484, -288, -116, -25], "600 K": [-572, -375, -187, -54], "900 K": [-624, -426, -234, -81]}, "seebeck_coefficient_with_scattering_by_density_of_states_microvolt_per_K": {"300 K": [-439, -245, -83, -13], "600 K": [-526, -330, -146, -30], "900 K": [-577, -380, -189, -48]}, "seebeck_coefficient_by_axis_microvolt_per_K": {"best conducting": {"300 K": [-483, -288, -116, -28], "600 K": [-573, -376, -189, -56], "900 K": [-628, -430, -237, -81]}, "second": {"300 K": [-484, -289, -116, -20], "600 K": [-574, -377, -188, -49], "900 K": [-624, -426, -233, -77]}, "third": {"300 K": [-484, -289, -115, -28], "600 K": [-570, -372, -183, -57], "900 K": [-621, -423, -230, -84]}}, "conductivity_over_relaxation_time_1e18_per_ohm_m_s": {"300 K": [0.076, 0.76, 7.4, 62], "600 K": [0.073, 0.73, 7.2, 61], "900 K": [0.07, 0.7, 6.9, 61]}, "conductivity_over_relaxation_time_by_axis_1e18_per_ohm_m_s": {"best conducting": {"300 K": [0.077, 0.76, 7.5, 67], "600 K": [0.074, 0.74, 7.3, 67], "900 K": [0.072, 0.72, 7.1, 66]}, "second": {"300 K": [0.076, 0.76, 7.4, 61], "600 K": [0.074, 0.74, 7.3, 60], "900 K": [0.071, 0.71, 7.0, 60]}, "third": {"300 K": [0.075, 0.75, 7.3, 57], "600 K": [0.072, 0.72, 7.0, 57], "900 K": [0.068, 0.68, 6.6, 57]}}, "undoped_seebeck_coefficient_microvolt_per_K": {"900 K": -311}, "undoped_seebeck_coefficient_with_scattering_by_density_of_states_microvolt_per_K": {"900 K": -332}, "undoped_seebeck_coefficient_by_axis_microvolt_per_K": {"best conducting": {"900 K": -328}, "second": {"900 K": -317}, "third": {"900 K": -288}}, "undoped_conductivity_over_relaxation_time_1e18_per_ohm_m_s": {"900 K": 3.1e-05}, "undoped_conductivity_over_relaxation_time_by_axis_1e18_per_ohm_m_s": {"best conducting": {"900 K": 3.2e-05}, "second": {"900 K": 3.2e-05}, "third": {"900 K": 3.1e-05}}, "undoped_carriers_of_each_sign_per_cm3": {"900 K": 270000000000000.0}, "fermi_level_above_the_conduction_band_bottom_eV": {"300 K": [-0.08, -0.02, 0.08, 0.37], "600 K": [-0.21, -0.09, 0.05, 0.36], "900 K": [-0.37, -0.19, 0.01, 0.35]}, "conductivity_mass_in_electron_masses": {"300 K": [0.37, 0.37, 0.38, 0.46], "600 K": [0.39, 0.39, 0.39, 0.46], "900 K": [0.4, 0.4, 0.41, 0.46]}, "seebeck_mass_in_electron_masses": {"300 K": [0.93, 0.93, 0.93, 0.85], "600 K": [0.92, 0.92, 0.92, 0.91], "900 K": [0.92, 0.92, 0.92, 0.94]}, "highest_power_factor_over_relaxation_time_1e10_W_per_m_K2_s": {"300 K": 10, "600 K": 26, "900 K": 46}, "doping_at_that_power_factor_per_cm3": {"300 K": 7e+19, "600 K": 2e+20, "900 K": 3e+20}, "seebeck_coefficient_at_that_power_factor_microvolt_per_K": {"300 K": -135, "600 K": -142, "900 K": -144}, "gap_of_these_bands_eV": 2.02}, "structure": {"cell": {"a": 8.526, "b": 14.764, "c": 8.524, "beta": 109.49}, "sites": [["Ba", "2a", 0, 0, 0], ["Ba", "4g", 0, 0.3319, 0], ["Ba", "4h", 0, 0.1662, 0.5], ["Sr", "2d", 0, 0.5, 0.5], ["Te", "4i", 0.2563, 0, 0.7464], ["Te", "8j", 0.2447, 0.337, 0.7453]], "relaxed_in": "r²SCAN+rVV10", "starting_structure": "a calculated one from the Alexandria database"}, "ground_state": {"method": "r²SCAN+rVV10", "program": "dft", "energy_above_hull_meV_per_atom": 6, "magnetic_order": "none"}, "notes_on_the_results": {"notes": ["The bands are r²SCAN's, corrected by a fit to HSE06's own levels at 35 k-points. Near the edges the fit misses a point that is left out of it by about 2 meV, on average.", "The bands have a gap of 2.02 eV, against a gap of 1.71 eV in r²SCAN with spin–orbit coupling.", "Within 0.3 eV of their bottom, the conduction bands have minima at the zone-boundary point k = (0.5, 0.5, −0.5) (2 valleys), at the zone-boundary point k = (0, 1, 0) (one valley) and at a point near k = (0.6, 0, −0.37) (2 valleys, 0.25 eV higher). Here k is in the reciprocal axes of the conventional cell. Valleys with a barrier of under 15 meV between them count as one. Where two bands cross, the interpolation can make the crossing look like a valley.", "The sums count the calculated bands' states within 1.2 eV of the band edges, with BoltzTraP2's limit on the Fermi function's argument (fd._FD_XMAX) set to 60. For the second set, our script finds the mean squared velocity at each energy in bins of 0.005 meV, on up to eight randomly shifted k-meshes.", "BoltzTraP2 interpolated the bands from 1,107 k-points that symmetry leaves distinct, and misses further points near the edges by about 1 meV. The crystal's lattice planes lie up to 8.0 Å apart, so each k-point near a band edge was put on a line of 16 across the zone, at right angles to those planes. As a check, the sums were repeated with lines of half as many, and with a Fourier series that is smoother from one line to the next, each time with other random shifts. That changes the given tables of Seebeck coefficients and conductivities by 2% or less, with a coefficient's size taken as at least 86 μV/K and at most 500.", "The undoped values hang on the gap, and the coefficient above all on the assumption that electrons and holes have the same relaxation time. At 900 K they hold only for a perfect crystal, since a real one's defects can outnumber so few carriers. At 300 and 600 K so few carriers cross the gap that they aren't given."]}, "run_times": {"this_property": ["r²SCAN single point (12 atoms, 3×3×3 k-mesh): 14 s on 4 vCPUs (AMD EPYC).", "r²SCAN single point (12 atoms, 100 k-points): 14 s on 16 vCPUs (AMD EPYC).", "r²SCAN single point with band energies, 3 runs (12 atoms, 3×3×3 k-mesh): from 15 s (bands at 47 k-points) to 17 s (bands at 51 k-points) on 16 vCPUs (AMD EPYC), summing to 49 s.", "r²SCAN+SOC single point with band energies, 7 runs (12 atoms, 3×3×3 k-mesh): from 17 s (bands at 5 k-points) to 2.4 min (bands at 94 k-points) on 16 vCPUs (Intel Xeon), summing to 8.5 min.", "Gaussian-process model of a hybrid's correction to the bands, 3 runs: 2 to 3 s each on 4 vCPUs (Intel Xeon), summing to 7 s.", "HSE06+SOC single point with band energies, 2 runs (12 atoms, 8 k-points, light settings): 2.4 min (bands at 12 k-points) and 4.2 min (bands at 18 k-points) on 32 vCPUs (Intel Xeon).", "r²SCAN+SOC single point with band energies, 8 runs (12 atoms, 3×3×3 k-mesh): from 70 s to 2.9 min (both of those: bands at 89 k-points) on 16 vCPUs (Intel Xeon), summing to 16 min.", "BoltzTraP2, band interpolation and Boltzmann transport, 3 runs (12 atoms, 14 bands): from 24 s (1,107 irreducible k-points) to 26 s (979 irreducible k-points) on 4 vCPUs (AMD EPYC), summing to 74 s.", "BoltzTraP2, band interpolation and search for valleys (12 atoms, 14 bands, 404 irreducible k-points): 7 s on 4 vCPUs (AMD EPYC).", "Together these used 11 vCPU-hours."]}}